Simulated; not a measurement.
{"formula": "CrMn2Pd9", "space_group": "P4/mmm", "property": "relaxed structure and formation energy", "method": {"name": "r²SCAN", "program": "dft", "known_error": "On magnetic metals in our tests, it missed measured formation enthalpies by 0.08 eV per atom and volumes by 2% on average. Its competing phases and elements may have used any of our builds. Put on one zero, their energies agreed within 0.13 meV per atom in nine of ten, but about one magnetic run in fifty ended in another state."}, "notes": ["A learned potential took the relaxation's first steps, and DFT finished it. No distortion of lower symmetry was looked for, except any that an order of spins or orbitals brings, so the crystal may be unstable against one.", "The hull is built from a list of measured and predicted phases of these elements, in the same method. Most of those were relaxed by a learned potential and then loosely by DFT, which in a few left the potential's cell as it was.", "In our tests the cohesive energies of 22 transition metals missed by 0.4 eV per atom on average, and a compound carries its elements' errors in proportion.", "The states at the Fermi level are averaged over about 0.1 eV.", "A label such as Pd1 counts that element's sites, in the structure's order.", "Our list of phases has no other structure of this formula, so none was compared.", "r²SCAN puts the magnetic metals Cr, Fe and Co too low in energy beside many of their compounds, so one that has been made can seem unstable, most of all where that element is among its competing phases. In our tests, the formation energies of CoSb, Co₂P, Zr₂Co, HfCo₂, FeGe, FeSi and Cr₃Si lay about 0.1 to 0.2 eV per atom above measured ones, but those of Pt's alloys with Cr or Fe (CrPt₃, FePt, FePt₃ and Fe₃Pt) lay about as far below.", "r²SCAN can give a metal moments that are too large, or that the real one lacks, and can choose the wrong order."], "values": {"formation_energy_eV_per_atom": -0.29, "energy_above_hull_meV_per_atom": 7, "cohesive_energy_eV_per_atom": 4.19, "band_gap_eV": 0.0, "states_at_fermi_level_per_eV_per_atom": 0.94, "unenhanced_sommerfeld_coefficient_mJ_per_K2_per_mol_of_atoms": 2.22, "density_g_per_cm3": 10.46, "volume_Å3_per_atom": 14.82, "magnetic_order": "antiferromagnetic", "kind_of_order_is_decided_in_this_method": true, "net_moment_μB_per_formula_unit": 0.0, "dimensions_of_bonding": 3, "is_polar": false, "nearest_neighbours_Å": {"Cr–Pd": 2.75, "Pd–Pd": 2.75, "Mn–Pd": 2.76}, "neighbours": {"Cr": "12 Pd (8 at 2.75 and 4 at 2.76 Å) [cuboctahedron]", "Mn": "12 Pd (8 at 2.76 and 4 at 2.77 Å) [cuboctahedron]", "Pd1": "8 Pd at 2.75 Å and 4 Cr at 2.76 Å [cuboctahedron]", "Pd2": "8 Pd at 2.76 Å and 4 Mn at 2.76 Å [cuboctahedron]", "Pd3": "4 Mn at 2.76 Å and 8 Pd at 2.76 Å [cuboctahedron]", "Pd4": "2 Cr at 2.75 Å, 8 Pd (2 at 2.75 and 6 at 2.76 Å) and 2 Mn at 2.77 Å [cuboctahedron]"}, "shortest_distances_of_other_pairs_Å": {"Cr–Cr": 3.9, "Mn–Mn": 3.9, "Cr–Mn": 3.91}, "lowest_mixture_of_other_formulas": [{"formula": "MnPd3", "space_group": "I4/mmm", "share_of_atoms": 0.667, "formation_energy_eV_per_atom": -0.364, "structure_is_from": "the Materials Project"}, {"formula": "CrPd3", "space_group": "Pm-3m", "share_of_atoms": 0.333, "formation_energy_eV_per_atom": -0.161, "structure_is_from": "the Materials Project"}], "energy_above_that_mixture_meV_per_atom": 7}, "structure": {"cell": {"a": 3.896, "c": 11.712}, "sites": [["Cr", "1a", 0, 0, 0], ["Mn", "2g", 0, 0, 0.3336], ["Pd", "1c", 0.5, 0.5, 0], ["Pd", "2e", 0, 0.5, 0.5], ["Pd", "2h", 0.5, 0.5, 0.3328], ["Pd", "4i", 0, 0.5, 0.1654]], "relaxed_in": "r²SCAN", "before_relaxation": {"source": "a calculated one from the Alexandria database", "space_group": "P4/mmm", "cell": {"a": 3.919, "c": 11.753}, "sites": [["Cr", "1a", 0, 0, 0], ["Mn", "2g", 0, 0, 0.3333], ["Pd", "1c", 0.5, 0.5, 0], ["Pd", "2e", 0, 0.5, 0.5], ["Pd", "2h", 0.5, 0.5, 0.3325], ["Pd", "4i", 0, 0.5, 0.1647]]}}, "notes_on_the_results": {"notes": ["The formation energy is relative to antiferromagnetic bcc Cr, antiferromagnetic δ-Mn (lower in r²SCAN than its usual form) and fcc Pd (ferromagnetic in r²SCAN, unlike the real metal; the moments lower that metal by about 10 meV per Pd atom)."]}, "run_times": {"relaxation_and_ground_state": ["The learned potential PET-OMat, first guess at the structure, which DFT may not use (12 atoms): 6 s on 4 vCPUs (AMD EPYC).", "r²SCAN single point, 4 runs (12 atoms, spin-polarised): from 24 s (50 k-points) to 44 s (256 k-points, light settings) on 4 vCPUs (AMD EPYC), summing to 2.1 min.", "r²SCAN single point, 13 runs (spin-polarised): from 13 s (24 atoms, 128 k-points, light settings) to 35 s (24 atoms, 294 k-points) on 16 vCPUs, summing to 4.1 min.", "r²SCAN relaxation, 2 runs (12 atoms, 200 k-points, spin-polarised, 4 steps): 12 to 17 s each on 16 vCPUs (AMD EPYC).", "r²SCAN single point with band energies (24 atoms, 294 k-points, bands at 72 k-points, spin-polarised): 57 s on 16 vCPUs (AMD EPYC).", "Together these used 98 vCPU-minutes."]}}